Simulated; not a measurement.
{"formula": "SiC", "space_group": "P6_3mc", "property": "pair of antisites", "of": {"defect": "C and Si on each other's sites", "charge": 0}, "method": {"name": "r²SCAN supercell, relaxed in a fixed cell", "program": "dft", "known_error": "It wasn't checked against measurement; in seven tests a larger cell changed it by up to 0.34 eV, and may change it by more where the two atoms aren't neighbours or leave their sites."}, "notes": ["Two nearby atoms of unlike elements, from among C and Si, were exchanged in a supercell of 288 atoms that repeats every 9.2 Å, and all atoms were relaxed in the fixed cell.", "Only the neutral defect was calculated, though in a crystal with a gap a charged one may cost less.", "An element's sites are numbered in the order in which the structure lists them.", "The remaining notes are on the crystal's structure and ground state.", "The gap in r²SCAN is typically 20 to 30% too narrow, by our tests."], "caution": "The crystal's structure or ground state is in some doubt; see the notes after the results.", "values": {"energy_to_exchange_two_nearby_atoms_eV": 6.02}, "structure": {"cell": {"a": 3.078, "c": 40.289}, "sites": [["Si", "2a", 0, 0, 0], ["Si", "2a", 0, 0, 0.125], ["Si", "2a", 0, 0, 0.2501], ["Si", "2b", "1/3", "2/3", 0.0625], ["Si", "2b", "1/3", "2/3", 0.3125], ["Si", "2b", "1/3", "2/3", 0.4376], ["Si", "2b", "1/3", "2/3", 0.6876], ["Si", "2b", "1/3", "2/3", 0.8751], ["C", "2a", 0, 0, 0.0469], ["C", "2a", 0, 0, 0.1719], ["C", "2a", 0, 0, 0.297], ["C", "2b", "1/3", "2/3", 0.1095], ["C", "2b", "1/3", "2/3", 0.3594], ["C", "2b", "1/3", "2/3", 0.4844], ["C", "2b", "1/3", "2/3", 0.7346], ["C", "2b", "1/3", "2/3", 0.9221]], "relaxed_in": "r²SCAN", "starting_structure": "a calculated one from the Materials Project"}, "ground_state": {"method": "r²SCAN", "program": "dft", "energy_above_hull_meV_per_atom": 0, "magnetic_order": "none"}, "notes_on_the_results": {"notes": ["The cheapest pair is C8–Si6 (1.88 Å), whose exchange takes 6.02 eV.", "The mean distance to the atoms that were nearest to each site goes from 1.89 to 2.11 Å with Si on C8's site (3 Si and 1 C, which end at 1.85 to 2.20 Å) and from 1.89 to 1.71 Å with C on Si6's site (3 C and 1 Si, which end at 1.66 to 1.85 Å).", "The crystal's gap in r²SCAN is 2.34 eV, and the swap leaves 4.0 electrons in it, about 0.2 eV above the valence band (from 0.1 to 0.7 eV in this cell).", "A learned potential (PET-OMat) gave DFT its first guesses, and found no other low minimum by pushing the atoms around this pair, leaving aside any in which it goes back. Also relaxed: C7–Si3 (1.88 Å), at the same energy; C4–Si2 (1.88 Å), 0.01 eV higher; C6–Si1 (1.88 Å), 0.06 eV higher; C3–Si5 (1.88 Å), 0.06 eV higher; C2–Si7 (1.89 Å), 0.07 eV higher; C5–Si8 (1.89 Å), 0.07 eV higher; C1–Si4 (1.89 Å), 0.07 eV higher; C5–Si5 (1.89 Å), 0.24 eV higher; C1–Si1 (1.89 Å), 0.24 eV higher; C2–Si2 (1.89 Å), 0.28 eV higher; C6–Si6 (1.89 Å), 0.31 eV higher; C3–Si3 (1.89 Å), 0.31 eV higher; and 3 more. Further pairs were relaxed only with that potential, which puts C1–Si6 (4.75 Å), C7–Si2 (4.76 Å), C5–Si3 (4.75 Å) and 45 more higher, though it can misrank them. The relaxation kept any symmetry that the pair has, which may be all that stops its atoms from going back.", "The remaining notes are on the crystal's structure and ground state.", "One structure of this formula that might lie lower, SiC (a second form in space group R3m, with 98 atoms in its primitive cell), went uncalculated, so the energy above the hull may be too low."]}, "run_times": {"this_property": ["Choice of a supercell: 1 s on 16 vCPUs (AMD EPYC).", "The learned potential PET-OMat, relaxations of a supercell with an antisite pair (288 atoms, 64 defect positions): 5.8 min on 16 vCPUs (AMD EPYC).", "r²SCAN relaxation in a fixed cell, 17 runs (288 atoms, 4 k-points): from 45 s (5 steps) to 93 s (6 steps) on 16 vCPUs (AMD EPYC), summing to 19 min.", "r²SCAN single point, 40 runs (288 atoms): from 68 s (4 k-points, spin-polarised) to 3.9 min (9 k-points) on 16 vCPUs, summing to 77 min.", "r²SCAN single point, 2 runs (32 atoms): 12 s (36 k-points) and 17 s (81 k-points) on 4 vCPUs (AMD EPYC).", "Together these used 27 vCPU-hours.", "Its runs, timed or not, include those on the perfect crystal."]}}